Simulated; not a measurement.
{"formula": "TaB2", "space_group": "P6/mmm", "property": "relaxed structure and formation energy", "method": {"name": "r²SCAN", "program": "dft", "known_error": "On alloys and other crystals with few anions or none in our tests, it missed measured formation enthalpies by 0.05 eV per atom and volumes by 1.5% on average."}, "notes": ["A learned potential took the relaxation's first steps, and DFT finished it. No distortion of lower symmetry was looked for, except any that an order of spins or orbitals brings, so the crystal may be unstable against one.", "The values with spin–orbit coupling rest on a further run, with no atom moved. All the others leave it out.", "The hull is built from a list of measured and predicted phases of these elements, in the same method. Most of those were relaxed by a learned potential and then loosely by DFT, which in a few left the potential's cell as it was.", "In our tests the cohesive energies of 22 transition metals missed by 0.4 eV per atom on average, and a compound carries its elements' errors in proportion.", "The states at the Fermi level are averaged over about 0.1 eV.", "The formation energy is relative to bcc Ta and α-rhombohedral B.", "Our list of phases has no other structure of this formula, so none was compared."], "values": {"formation_energy_eV_per_atom": -0.68, "energy_above_hull_meV_per_atom": 64, "cohesive_energy_eV_per_atom": 7.46, "band_gap_eV": 0.0, "states_at_fermi_level_per_eV_per_atom": 0.31, "unenhanced_sommerfeld_coefficient_mJ_per_K2_per_mol_of_atoms": 0.74, "density_g_per_cm3": 12.3, "volume_Å3_per_atom": 9.11, "magnetic_order": "none", "formation_energy_with_spin_orbit_eV_per_atom": -0.673, "band_gap_with_spin_orbit_eV": 0.0, "states_at_fermi_level_with_spin_orbit_per_eV_per_atom": 0.31, "dimensions_of_bonding": 3, "is_polar": false, "nearest_neighbours_Å": {"B–B": 1.78, "Ta–B": 2.43}, "neighbours": {"Ta": "12 B at 2.43 Å and 8 Ta (6 at 3.09 and 2 at 3.31 Å)", "B": "3 B at 1.78 Å and 6 Ta at 2.43 Å"}, "lowest_mixture_of_other_formulas": [{"formula": "Ta5B12", "space_group": "R-3m", "share_of_atoms": 0.708, "formation_energy_eV_per_atom": -0.711, "structure_is_from": "our own calculations"}, {"formula": "Ta3B4", "space_group": "Immm", "share_of_atoms": 0.292, "formation_energy_eV_per_atom": -0.827, "structure_is_from": "the Materials Project"}], "energy_above_that_mixture_meV_per_atom": 64}, "measured": ["Measured at an unlisted temperature: a = 3.098 Å and c = 3.240 Å (Rieger et al., Monatshefte für Chemie - Chemical Monthly, 1965; COD 1510838). The relaxed volume is 1.5% larger.", "The measured enthalpy of formation is −0.652 eV per atom, at 298 K, by fluorine bomb calorimetry, taken here to be of the form with space group P6/mmm (quoted by Colinet and Tedenac, Crystals, 2015).", "The measured isotropic shear modulus is 228 GPa, on a polycrystal (quoted by Guo et al., Journal of the European Ceramic Society, 2023).", "The measured isotropic Young's modulus is 551 GPa, on a polycrystal of 98% density (Zhang et al., Materials Letters, 2008).", "The measured hardness is 24.5 GPa, under a load of 0.29 N (quoted by Akopov, thesis, 2018).", "The measured melting point is 3313 K (quoted by Demirskyi et al., Scripta Materialia, 2023).", "A measured enthalpy of formation is usually for about 298 K, and from the elements in their standard states. It includes zero-point motion and the heat that the compound and its elements take up from 0 K, which a calculated formation energy leaves out.", "Measured: band gap 0 eV (metallic, no gap).", "Measured: cohesive energy 502.9 kcal/mol (derived from formation enthalpy at 298 K).", "Measured: cohesive energy 502.9 kcal/mol (derived from the formation enthalpy).", "Measured: density 12.6 g/cm³ (AlB2 type, X-ray density).", "Measured: density 12.38 g/cm³.", "Measured: density 12.54 g/cm³ (hexagonal, theoretical density from lattice).", "Measured: formation enthalpy -209.2 kJ/mol, or -0.7227 eV/atom (hexagonal, 298 K).", "Measured: formation enthalpy -0.7227 eV/atom (hexagonal, 298 K).", "Measured: formation enthalpy -188.7 kJ/mol, or -0.6519 eV/atom (298 K, fluorine bomb calorimetry).", "Measured: volume 8.98 Å³/atom (diffraction).", "Measured: volume 8.90 Å³/atom (diffraction).", "Measured: volume 8.81 Å³/atom (diffraction)."], "structure": {"cell": {"a": 3.09, "c": 3.306}, "sites": [["Ta", "1a", 0, 0, 0], ["B", "2d", "1/3", "2/3", 0.5]], "relaxed_in": "r²SCAN", "before_relaxation": {"source": "a measured one from the Crystallography Open Database", "space_group": "P6/mmm", "cell": {"a": 3.098, "c": 3.24}, "sites": [["Ta", "1a", 0, 0, 0], ["B", "2d", "1/3", "2/3", 0.5]]}}, "notes_on_the_results": {"notes": ["The relaxed crystal is itself among the listed phases, one from the Materials Project, and the Materials Project or the COD lists a sample in its space group.", "No lower state came from starting with parallel spins."]}, "run_times": {"relaxation_and_ground_state": ["r²SCAN single point, 4 runs (3 atoms): from 1 s (1,584 k-points, light settings) to 6 s (448 k-points, spin-polarised) on 4 vCPUs (AMD EPYC), summing to 13 s.", "r²SCAN relaxation, 2 runs (3 atoms): 10 s (1,584 k-points, 4 steps) and 12 s (8,820 k-points, 5 steps) on 4 vCPUs (AMD EPYC).", "r²SCAN single point with band energies (3 atoms, 2,028 k-points, bands at 540 k-points): 4 s on 4 vCPUs (AMD EPYC).", "r²SCAN single point with density of states (3 atoms, 6,137 k-points): 3 s on 4 vCPUs (AMD EPYC).", "r²SCAN+SOC single point with density of states (3 atoms, 6,137 k-points): 7 s on 16 vCPUs (AMD EPYC).", "Together these used 4.7 vCPU-minutes."]}}